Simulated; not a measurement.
{"material": "amorphous Ta₁O₁.₅₂N₀.₆₅ on GaN", "family": "amorphous insulators on GaN and silicon carbide", "design": {"channel": "GaN", "host": "Ta", "guest": null, "share": 0.2, "nitrogen": 0.3}, "what": "one periodic stack of partly crystallised Ta₁O₁.₅₂N₀.₆₅ and GaN(0001), with two interfaces", "formula": "Ga120Ta34H18N144O58", "method": "Quenched from the melt with the learned potential PET-MAD, and partly relaxed in r²SCAN with the channel's inner planes held. The barriers use this stack's line-up, HSE06 edges for the channel, and dielectric-dependent PBE0 edges for the vibrating glass. The channel is two mirrored halves, whose backs are capped with hydrogen and face each other across a gap.", "check_against_measurements": {"summary": "Barriers for holes were compared with 18 photoemission values from three groups, mostly of simple oxides on GaN. A change of insulator within one group's values was 0.63 eV off, against 1.03 eV for predicting no change, but among the metal oxides alone it was hardly better than predicting no change. Barriers for electrons failed the same check (1.6 eV off, no better than no change), and oxynitrides, the interface's own dipole and the other properties are unchecked.", "properties": {"barrier for holes": {"bar": "missed, with an error in a change of 0.63 eV, where 0.5 was allowed and predicting no change gives 1.03", "least_change_taken_as_resolved": "0.65 eV"}}, "failed": {"barrier for electrons": "an error in a change of 1.63 eV, against a bar of 0.50 and 1.60 for predicting no change"}}, "known_limit": "Against 12 measured cases on GaN and SiC, ten of this method's conduction edges were within about 0.8 eV, as often high as low. MgO's was about 3 eV too low, and that of an oxide of Al and Ti 1.5 eV too high. So a change in the barrier for electrons between insulators was no better than predicting none.", "caveats": ["By our own rule, a cell is partly crystallised if its cations' strongest Bragg peak is over half a perfect crystal's. Glassy ones have 0.15 to 0.4 of it, and some lie between.", "The hybrid's gaps of these glasses can miss those of real films by about 2 eV either way. Silica's is 9.9 eV against a measured 8.9 (Afanas'ev and Stesmans, 2000), and MgO's barriers on GaN are 2.3 eV for holes and 0.1 for electrons, against a measured 1.2 and 2.8 (Supardan and colleagues, 2019)."], "against_photoemission": "This very pair wasn't compared. In the check's Ta₂O₅ on GaN, the insulator's conduction edge over the channel's valence edge is 0.78 eV above one group's measured value, and the barrier for holes is 0.44 eV above one group's measured value. Nitrogen moves the valence edge, and this design may miss by another amount.", "quench_ps": 13.8, "partly_crystallised": true, "strongest_bragg_peak_of_the_cations": 0.511, "barriers_ev": {"electrons": 0.577, "holes": 0.084}, "r2scan_gap_at_one_k_point_ev": 2.118, "largest_force_left_ev_angstrom": 0.104, "structure_from_learned_potential": {"lattice_angstrom": [[9.567, 5.524, 0.0], [-9.567, 5.524, 0.0], [0.0, 0.0, 46.623]], "sites_fractional": [["Ga", 0.0027, 0.5036, 0.6009], ["Ga", 0.1713, 0.8386, 0.599], ["Ga", 0.0039, 0.0054, 0.6023], ["Ga", 0.1664, 0.3357, 0.6021], ["Ga", 0.336, 0.6715, 0.6027], ["Ga", 0.3406, 0.1757, 0.6024], ["Ga", 0.5028, 0.5037, 0.6034], ["Ga", 0.6662, 0.8335, 0.6013], ["Ga", 0.4985, 0.005, 0.6031], ["Ga", 0.6702, 0.3371, 0.5978], ["Ga", 0.8369, 0.6724, 0.6002], ["Ga", 0.8336, 0.1674, 0.6005], ["N", 0.1707, 0.6694, 0.5872], ["N", 0.337, 0.0079, 0.5876], ["N", 0.1711, 0.1712, 0.5887], ["N", 0.3354, 0.5036, 0.5894], ["N", 0.4992, 0.8377, 0.5881], ["N", 0.5031, 0.341, 0.587], ["N", 0.6674, 0.6679, 0.588], ["N", 0.8353, 0.9999, 0.588], ["N", 0.6666, 0.1673, 0.5873], ["N", 0.8387, 0.5069, 0.5872], ["N", 0.0037, 0.8395, 0.5878], ["N", 0.9994, 0.3345, 0.5876], ["Ga", 0.1678, 0.6667, 0.5458], ["Ga", 0.3349, 0.0018, 0.546], ["Ga", 0.1675, 0.1672, 0.5465], ["Ga", 0.3339, 0.5007, 0.5468], ["Ga", 0.4993, 0.8339, 0.5464], ["Ga", 0.4994, 0.3344, 0.5457], ["Ga", 0.666, 0.6663, 0.5461], ["Ga", 0.8337, 0.9996, 0.5462], ["Ga", 0.6662, 0.1656, 0.5457], ["Ga", 0.8348, 0.5014, 0.5455], ["Ga", 0.0006, 0.8347, 0.5458], ["Ga", 0.9999, 0.3333, 0.5459], ["N", 0.0, 0.5, 0.5324], ["N", 0.1667, 0.8333, 0.5324], ["N", 0.0, 0.0, 0.5324], ["N", 0.1667, 0.3333, 0.5324], ["N", 0.3333, 0.6667, 0.5324], ["N", 0.3333, 0.1667, 0.5324], ["N", 0.5, 0.5, 0.5324], ["N", 0.6667, 0.8333, 0.5324], ["N", 0.5, 0.0, 0.5324], ["N", 0.6667, 0.3333, 0.5324], ["N", 0.8333, 0.6667, 0.5324], ["N", 0.8333, 0.1667, 0.5324], ["Ga", 0.0, 0.5, 0.4904], ["Ga", 0.1667, 0.8333, 0.4904], ["Ga", 0.0, 0.0, 0.4904], ["Ga", 0.1667, 0.3333, 0.4904], ["Ga", 0.3333, 0.6667, 0.4904], ["Ga", 0.3333, 0.1667, 0.4904], ["Ga", 0.5, 0.5, 0.4904], ["Ga", 0.6667, 0.8333, 0.4904], ["Ga", 0.5, 0.0, 0.4904], ["Ga", 0.6667, 0.3333, 0.4904], ["Ga", 0.8333, 0.6667, 0.4904], ["Ga", 0.8333, 0.1667, 0.4904], ["N", 0.1667, 0.6667, 0.4767], ["N", 0.3333, 1.0, 0.4767], ["N", 0.1667, 0.1667, 0.4767], ["N", 0.3333, 0.5, 0.4767], ["N", 0.5, 0.8333, 0.4767], ["N", 0.5, 0.3333, 0.4767], ["N", 0.6667, 0.6667, 0.4767], ["N", 0.8333, 1.0, 0.4767], ["N", 0.6667, 0.1667, 0.4767], ["N", 0.8333, 0.5, 0.4767], ["N", 0.0, 0.8333, 0.4767], ["N", 1.0, 0.3333, 0.4767], ["Ga", 0.1667, 0.6667, 0.4347], ["Ga", 0.3333, 1.0, 0.4347], ["Ga", 0.1667, 0.1667, 0.4347], ["Ga", 0.3333, 0.5, 0.4347], ["Ga", 0.5, 0.8333, 0.4347], ["Ga", 0.5, 0.3333, 0.4347], ["Ga", 0.6667, 0.6667, 0.4347], ["Ga", 0.8333, 1.0, 0.4347], ["Ga", 0.6667, 0.1667, 0.4347], ["Ga", 0.8333, 0.5, 0.4347], ["Ga", 0.0, 0.8333, 0.4347], ["Ga", 1.0, 0.3333, 0.4347], ["N", 0.0, 0.5, 0.4209], ["N", 0.1667, 0.8333, 0.4209], ["N", 0.0, 0.0, 0.4209], ["N", 0.1667, 0.3333, 0.4209], ["N", 0.3333, 0.6667, 0.4209], ["N", 0.3333, 0.1667, 0.4209], ["N", 0.5, 0.5, 0.4209], ["N", 0.6667, 0.8333, 0.4209], ["N", 0.5, 0.0, 0.4209], ["N", 0.6667, 0.3333, 0.4209], ["N", 0.8333, 0.6667, 0.4209], ["N", 0.8333, 0.1667, 0.4209], ["Ga", 0.0, 0.5, 0.379], ["Ga", 0.1667, 0.8333, 0.379], ["Ga", 0.0, 0.0, 0.379], ["Ga", 0.1667, 0.3333, 0.379], ["Ga", 0.3333, 0.6667, 0.379], ["Ga", 0.3333, 0.1667, 0.379], ["Ga", 0.5, 0.5, 0.379], ["Ga", 0.6667, 0.8333, 0.379], ["Ga", 0.5, 0.0, 0.379], ["Ga", 0.6667, 0.3333, 0.379], ["Ga", 0.8333, 0.6667, 0.379], ["Ga", 0.8333, 0.1667, 0.379], ["N", 0.1667, 0.6667, 0.3652], ["N", 0.3333, 1.0, 0.3652], ["N", 0.1667, 0.1667, 0.3652], ["N", 0.3333, 0.5, 0.3652], ["N", 0.5, 0.8333, 0.3652], ["N", 0.5, 0.3333, 0.3652], ["N", 0.6667, 0.6667, 0.3652], ["N", 0.8333, 1.0, 0.3652], ["N", 0.6667, 0.1667, 0.3652], ["N", 0.8333, 0.5, 0.3652], ["N", 0.0, 0.8333, 0.3652], ["N", 1.0, 0.3333, 0.3652], ["H", 0.3333, 1.0, 0.3434], ["H", 0.1667, 0.1667, 0.3434], ["H", 0.3333, 0.5, 0.3434], ["H", 0.5, 0.8333, 0.3434], ["H", 0.6667, 0.6667, 0.3434], ["H", 0.6667, 0.1667, 0.3434], ["H", 0.8333, 0.5, 0.3434], ["H", 0.0, 0.8333, 0.3434], ["H", 1.0, 0.3333, 0.3434], ["Ga", 0.9967, 0.5015, 0.0001], ["Ga", 0.1721, 0.8338, 0.9989], ["Ga", 0.0019, 0.0073, 0.9982], ["Ga", 0.1666, 0.336, 0.0047], ["Ga", 0.3337, 0.6644, 0.0006], ["Ga", 0.3323, 0.172, 0.9991], ["Ga", 0.502, 0.4996, 0.0006], ["Ga", 0.6666, 0.8326, 0.9999], ["Ga", 0.4987, 0.9956, 0.9994], ["Ga", 0.6669, 0.337, 0.0014], ["Ga", 0.8357, 0.6747, 0.9998], ["Ga", 0.8302, 0.1674, 0.0004], ["N", 0.1664, 0.6653, 0.0135], ["N", 0.3353, 0.0038, 0.0124], ["N", 0.1654, 0.1675, 0.0148], ["N", 0.3356, 0.5009, 0.0149], ["N", 0.5, 0.8328, 0.0143], ["N", 0.4999, 0.3337, 0.0141], ["N", 0.6676, 0.6679, 0.0144], ["N", 0.8322, 0.0014, 0.013], ["N", 0.6642, 0.1658, 0.0135], ["N", 0.8326, 0.5056, 0.0136], ["N", 0.0081, 0.8412, 0.0126], ["N", 0.9938, 0.3344, 0.0146], ["Ga", 0.1668, 0.6666, 0.0555], ["Ga", 0.3337, 0.0007, 0.0549], ["Ga", 0.1663, 0.1655, 0.0561], ["Ga", 0.3347, 0.501, 0.0564], ["Ga", 0.5005, 0.8335, 0.0557], ["Ga", 0.4996, 0.3333, 0.0558], ["Ga", 0.6671, 0.6669, 0.0557], ["Ga", 0.8334, 0.9999, 0.0553], ["Ga", 0.6661, 0.166, 0.0556], ["Ga", 0.8334, 0.5013, 0.0556], ["Ga", 0.0017, 0.8349, 0.0549], ["Ga", 0.9982, 0.3335, 0.0563], ["N", 0.0, 0.5, 0.0694], ["N", 0.1667, 0.8333, 0.0694], ["N", 0.0, 0.0, 0.0694], ["N", 0.1667, 0.3333, 0.0694], ["N", 0.3333, 0.6667, 0.0694], ["N", 0.3333, 0.1667, 0.0694], ["N", 0.5, 0.5, 0.0694], ["N", 0.6667, 0.8333, 0.0694], ["N", 0.5, 0.0, 0.0694], ["N", 0.6667, 0.3333, 0.0694], ["N", 0.8333, 0.6667, 0.0694], ["N", 0.8333, 0.1667, 0.0694], ["Ga", 0.0, 0.5, 0.1114], ["Ga", 0.1667, 0.8333, 0.1114], ["Ga", 0.0, 0.0, 0.1114], ["Ga", 0.1667, 0.3333, 0.1114], ["Ga", 0.3333, 0.6667, 0.1114], ["Ga", 0.3333, 0.1667, 0.1114], ["Ga", 0.5, 0.5, 0.1114], ["Ga", 0.6667, 0.8333, 0.1114], ["Ga", 0.5, 0.0, 0.1114], ["Ga", 0.6667, 0.3333, 0.1114], ["Ga", 0.8333, 0.6667, 0.1114], ["Ga", 0.8333, 0.1667, 0.1114], ["N", 0.1667, 0.6667, 0.1251], ["N", 0.3333, 1.0, 0.1251], ["N", 0.1667, 0.1667, 0.1251], ["N", 0.3333, 0.5, 0.1251], ["N", 0.5, 0.8333, 0.1251], ["N", 0.5, 0.3333, 0.1251], ["N", 0.6667, 0.6667, 0.1251], ["N", 0.8333, 1.0, 0.1251], ["N", 0.6667, 0.1667, 0.1251], ["N", 0.8333, 0.5, 0.1251], ["N", 0.0, 0.8333, 0.1251], ["N", 1.0, 0.3333, 0.1251], ["Ga", 0.1667, 0.6667, 0.1671], ["Ga", 0.3333, 1.0, 0.1671], ["Ga", 0.1667, 0.1667, 0.1671], ["Ga", 0.3333, 0.5, 0.1671], ["Ga", 0.5, 0.8333, 0.1671], ["Ga", 0.5, 0.3333, 0.1671], ["Ga", 0.6667, 0.6667, 0.1671], ["Ga", 0.8333, 1.0, 0.1671], ["Ga", 0.6667, 0.1667, 0.1671], ["Ga", 0.8333, 0.5, 0.1671], ["Ga", 0.0, 0.8333, 0.1671], ["Ga", 1.0, 0.3333, 0.1671], ["N", 0.0, 0.5, 0.1808], ["N", 0.1667, 0.8333, 0.1808], ["N", 0.0, 0.0, 0.1808], ["N", 0.1667, 0.3333, 0.1808], ["N", 0.3333, 0.6667, 0.1808], ["N", 0.3333, 0.1667, 0.1808], ["N", 0.5, 0.5, 0.1808], ["N", 0.6667, 0.8333, 0.1808], ["N", 0.5, 0.0, 0.1808], ["N", 0.6667, 0.3333, 0.1808], ["N", 0.8333, 0.6667, 0.1808], ["N", 0.8333, 0.1667, 0.1808], ["Ga", 0.0, 0.5, 0.2228], ["Ga", 0.1667, 0.8333, 0.2228], ["Ga", 0.0, 0.0, 0.2228], ["Ga", 0.1667, 0.3333, 0.2228], ["Ga", 0.3333, 0.6667, 0.2228], ["Ga", 0.3333, 0.1667, 0.2228], ["Ga", 0.5, 0.5, 0.2228], ["Ga", 0.6667, 0.8333, 0.2228], ["Ga", 0.5, 0.0, 0.2228], ["Ga", 0.6667, 0.3333, 0.2228], ["Ga", 0.8333, 0.6667, 0.2228], ["Ga", 0.8333, 0.1667, 0.2228], ["N", 0.1667, 0.6667, 0.2366], ["N", 0.3333, 1.0, 0.2366], ["N", 0.1667, 0.1667, 0.2366], ["N", 0.3333, 0.5, 0.2366], ["N", 0.5, 0.8333, 0.2366], ["N", 0.5, 0.3333, 0.2366], ["N", 0.6667, 0.6667, 0.2366], ["N", 0.8333, 1.0, 0.2366], ["N", 0.6667, 0.1667, 0.2366], ["N", 0.8333, 0.5, 0.2366], ["N", 0.0, 0.8333, 0.2366], ["N", 1.0, 0.3333, 0.2366], ["H", 0.3333, 1.0, 0.2584], ["H", 0.1667, 0.1667, 0.2584], ["H", 0.3333, 0.5, 0.2584], ["H", 0.5, 0.8333, 0.2584], ["H", 0.6667, 0.6667, 0.2584], ["H", 0.6667, 0.1667, 0.2584], ["H", 0.8333, 0.5, 0.2584], ["H", 0.0, 0.8333, 0.2584], ["H", 1.0, 0.3333, 0.2584], ["N", 0.9929, 0.3733, 0.7477], ["O", 0.6596, 0.4483, 0.7384], ["Ta", 0.656, 0.9936, 0.6583], ["O", 0.3473, 0.9021, 0.8993], ["Ta", 0.9569, 0.8609, 0.9341], ["O", 0.6681, 0.6966, 0.6904], ["N", 0.3512, 0.1722, 0.8808], ["Ta", 0.6478, 0.5511, 0.838], ["O", 0.6798, 0.3594, 0.6369], ["O", 0.5387, 0.1083, 0.8465], ["Ta", 0.287, 0.1665, 0.9215], ["N", 0.6336, 0.825, 0.6412], ["O", 0.464, 0.359, 0.8166], ["O", 0.1408, 0.3314, 0.6411], ["Ta", 0.5553, 0.2435, 0.739], ["O", 0.1372, 0.8603, 0.7472], ["O", 0.8737, 0.3218, 0.6896], ["N", 0.5909, 0.7431, 0.7439], ["N", 0.3615, 0.6722, 0.9601], ["Ta", 0.2559, 0.0483, 0.7675], ["Ta", 0.8736, 0.2255, 0.7234], ["N", 0.8452, 0.7378, 0.8358], ["N", 0.6457, 0.6335, 0.8751], ["N", 0.674, 0.3849, 0.8449], ["Ta", 0.525, 0.2279, 0.8172], ["O", 0.2905, 0.5902, 0.8665], ["Ta", 0.8087, 0.8543, 0.8651], ["O", 0.8531, 0.7264, 0.9621], ["O", 0.8517, 0.708, 0.6397], ["Ta", 0.0048, 0.554, 0.9226], ["O", 0.2141, 0.8222, 0.9597], ["O", 0.6551, 0.8084, 0.9605], ["O", 0.1878, 0.2853, 0.8125], ["N", 0.5078, 0.2201, 0.6941], ["Ta", 0.0083, 0.2146, 0.8331], ["N", 0.9919, 0.0368, 0.9574], ["Ta", 0.5068, 0.6588, 0.942], ["O", 0.1697, 0.2546, 0.9146], ["O", 0.3373, 0.6694, 0.6449], ["Ta", 0.7665, 0.3107, 0.8685], ["N", 0.5068, 0.5085, 0.646], ["O", 0.2046, 0.0427, 0.688], ["N", 0.7184, 0.5631, 0.7953], ["Ta", 0.563, 0.3725, 0.6622], ["O", 0.1935, 0.6197, 0.9141], ["Ta", 0.3537, 0.8234, 0.9368], ["O", 0.6973, 0.1922, 0.7343], ["O", 0.0196, 0.6984, 0.6865], ["Ta", 0.95, 0.9952, 0.7699], ["O", 0.0153, 0.3605, 0.9148], ["Ta", 0.6383, 0.1655, 0.9414], ["O", 0.3858, 0.2322, 0.7538], ["Ta", 0.4945, 0.6747, 0.8717], ["O", 0.1584, 0.5351, 0.6879], ["O", 0.6395, 0.8598, 0.8597], ["N", 0.3858, 0.1982, 0.6422], ["Ta", 0.6595, 0.5946, 0.76], ["O", 0.3146, 0.2029, 0.9613], ["N", 0.482, 0.5893, 0.8311], ["Ta", 0.0117, 0.2099, 0.9424], ["O", 0.0373, 0.2173, 0.6943], ["O", 0.1231, 0.326, 0.8639], ["Ta", 0.9154, 0.7286, 0.7977], ["O", 0.6727, 0.3215, 0.9619], ["O", 0.1522, 0.9839, 0.9213], ["O", 0.3969, 0.558, 0.7031], ["N", 0.4076, 0.0242, 0.7452], ["N", 0.8529, 0.8743, 0.9043], ["Ta", 0.3987, 0.6025, 0.743], ["O", 0.9757, 0.5083, 0.9607], ["Ta", 0.7155, 0.8679, 0.7132], ["O", 0.891, 0.4705, 0.8884], ["O", 0.7244, 0.5063, 0.6842], ["O", 0.3015, 0.7091, 0.7395], ["O", 0.0181, 0.0235, 0.6422], ["O", 0.3428, 0.0781, 0.8036], ["O", 0.9167, 0.0893, 0.7984], ["O", 0.5053, 0.509, 0.9612], ["Ta", 0.0472, 0.0567, 0.6808], ["O", 0.9941, 0.7126, 0.9181], ["Ta", 0.4557, 0.0861, 0.8851], ["O", 0.8169, 0.1456, 0.6401], ["Ta", 0.8495, 0.6977, 0.6783], ["N", 0.504, 0.0173, 0.645], ["O", 0.1211, 0.1007, 0.7511], ["Ta", 0.2821, 0.857, 0.728], ["N", 0.4564, 0.4904, 0.7665], ["O", 0.0139, 0.6307, 0.7892], ["O", 0.0639, 0.9337, 0.7942], ["O", 0.4922, 0.773, 0.9097], ["Ta", 0.039, 0.3779, 0.6669], ["Ta", 0.157, 0.6831, 0.6629], ["O", 0.6105, 0.2489, 0.7824], ["O", 0.3937, 0.5129, 0.9064], ["Ta", 0.3541, 0.4554, 0.8035], ["Ta", 0.4902, 0.6566, 0.6662], ["O", 0.763, 0.048, 0.694], ["O", 0.8495, 0.2259, 0.8489], ["N", 0.8413, 0.7875, 0.7636], ["N", 0.9031, 0.8884, 0.6975], ["O", 0.945, 0.0367, 0.8513], ["O", 0.133, 0.3423, 0.9661], ["N", 0.6668, 0.1835, 0.8997], ["O", 0.3047, 0.8639, 0.6876], ["N", 0.5102, 0.9824, 0.9575], ["Ta", 0.3806, 0.0687, 0.6692], ["Ta", 0.07, 0.4896, 0.7804], ["O", 0.1911, 0.8332, 0.638], ["O", 0.4605, 0.1522, 0.9266], ["O", 0.5472, 0.837, 0.6911], ["O", 0.0033, 0.371, 0.8104], ["O", 0.8243, 0.1776, 0.957], ["Ta", 0.2031, 0.4491, 0.8951], ["N", 0.0289, 0.5183, 0.6412], ["O", 0.8418, 0.0321, 0.7408], ["N", 0.265, 0.5447, 0.7811]]}, "structure_after_r2scan": {"lattice_angstrom": [[9.567, 5.524, 0.0], [-9.567, 5.524, 0.0], [0.0, 0.0, 46.623]], "sites_fractional": [["Ga", 0.0001, 0.5012, 0.6011], ["Ga", 0.1686, 0.8361, 0.5992], ["Ga", 0.0018, 0.0033, 0.6022], ["Ga", 0.1639, 0.3333, 0.6028], ["Ga", 0.3337, 0.6693, 0.6028], ["Ga", 0.3381, 0.1729, 0.6028], ["Ga", 0.5001, 0.5014, 0.6037], ["Ga", 0.6636, 0.8312, 0.6017], ["Ga", 0.4962, 0.0025, 0.6035], ["Ga", 0.6683, 0.3355, 0.5982], ["Ga", 0.8344, 0.6707, 0.6005], ["Ga", 0.8312, 0.1651, 0.601], ["N", 0.1686, 0.6672, 0.5874], ["N", 0.3349, 0.0055, 0.5878], ["N", 0.1693, 0.1698, 0.5889], ["N", 0.3329, 0.5013, 0.5895], ["N", 0.4971, 0.8359, 0.5882], ["N", 0.5009, 0.3386, 0.5873], ["N", 0.6651, 0.6661, 0.5881], ["N", 0.8332, 0.9981, 0.5882], ["N", 0.6647, 0.1657, 0.5876], ["N", 0.8366, 0.5054, 0.5873], ["N", 0.0014, 0.8375, 0.5878], ["N", 0.9974, 0.3325, 0.5878], ["Ga", 0.1676, 0.6664, 0.5459], ["Ga", 0.3348, 0.0017, 0.5462], ["Ga", 0.1675, 0.1673, 0.5467], ["Ga", 0.3335, 0.5004, 0.547], ["Ga", 0.4991, 0.8339, 0.5465], ["Ga", 0.4992, 0.3343, 0.5459], ["Ga", 0.6658, 0.6662, 0.5462], ["Ga", 0.8334, 0.9994, 0.5463], ["Ga", 0.666, 0.1654, 0.5459], ["Ga", 0.8345, 0.5013, 0.5456], ["Ga", 0.0002, 0.8344, 0.5459], ["Ga", 0.9998, 0.3331, 0.5462], ["N", 0.0, 0.5, 0.5324], ["N", 0.1667, 0.8333, 0.5324], ["N", 0.0, 0.0, 0.5324], ["N", 0.1667, 0.3333, 0.5324], ["N", 0.3333, 0.6667, 0.5324], ["N", 0.3333, 0.1667, 0.5324], ["N", 0.5, 0.5, 0.5324], ["N", 0.6667, 0.8333, 0.5324], ["N", 0.5, 0.0, 0.5324], ["N", 0.6667, 0.3333, 0.5324], ["N", 0.8333, 0.6667, 0.5324], ["N", 0.8333, 0.1667, 0.5324], ["Ga", 0.0, 0.5, 0.4904], ["Ga", 0.1667, 0.8333, 0.4904], ["Ga", 0.0, 0.0, 0.4904], ["Ga", 0.1667, 0.3333, 0.4904], ["Ga", 0.3333, 0.6667, 0.4904], ["Ga", 0.3333, 0.1667, 0.4904], ["Ga", 0.5, 0.5, 0.4904], ["Ga", 0.6667, 0.8333, 0.4904], ["Ga", 0.5, 0.0, 0.4904], ["Ga", 0.6667, 0.3333, 0.4904], ["Ga", 0.8333, 0.6667, 0.4904], ["Ga", 0.8333, 0.1667, 0.4904], ["N", 0.1667, 0.6667, 0.4767], ["N", 0.3333, 1.0, 0.4767], ["N", 0.1667, 0.1667, 0.4767], ["N", 0.3333, 0.5, 0.4767], ["N", 0.5, 0.8333, 0.4767], ["N", 0.5, 0.3333, 0.4767], ["N", 0.6667, 0.6667, 0.4767], ["N", 0.8333, 1.0, 0.4767], ["N", 0.6667, 0.1667, 0.4767], ["N", 0.8333, 0.5, 0.4767], ["N", 0.0, 0.8333, 0.4767], ["N", 1.0, 0.3333, 0.4767], ["Ga", 0.1667, 0.6667, 0.4347], ["Ga", 0.3333, 1.0, 0.4347], ["Ga", 0.1667, 0.1667, 0.4347], ["Ga", 0.3333, 0.5, 0.4347], ["Ga", 0.5, 0.8333, 0.4347], ["Ga", 0.5, 0.3333, 0.4347], ["Ga", 0.6667, 0.6667, 0.4347], ["Ga", 0.8333, 1.0, 0.4347], ["Ga", 0.6667, 0.1667, 0.4347], ["Ga", 0.8333, 0.5, 0.4347], ["Ga", 0.0, 0.8333, 0.4347], ["Ga", 1.0, 0.3333, 0.4347], ["N", 0.0, 0.5, 0.4209], ["N", 0.1667, 0.8333, 0.4209], ["N", 0.0, 0.0, 0.4209], ["N", 0.1667, 0.3333, 0.4209], ["N", 0.3333, 0.6667, 0.4209], ["N", 0.3333, 0.1667, 0.4209], ["N", 0.5, 0.5, 0.4209], ["N", 0.6667, 0.8333, 0.4209], ["N", 0.5, 0.0, 0.4209], ["N", 0.6667, 0.3333, 0.4209], ["N", 0.8333, 0.6667, 0.4209], ["N", 0.8333, 0.1667, 0.4209], ["Ga", 0.0, 0.5, 0.379], ["Ga", 0.1667, 0.8333, 0.379], ["Ga", 0.0, 0.0, 0.379], ["Ga", 0.1667, 0.3333, 0.379], ["Ga", 0.3333, 0.6667, 0.379], ["Ga", 0.3333, 0.1667, 0.379], ["Ga", 0.5, 0.5, 0.379], ["Ga", 0.6667, 0.8333, 0.379], ["Ga", 0.5, 0.0, 0.379], ["Ga", 0.6667, 0.3333, 0.379], ["Ga", 0.8333, 0.6667, 0.379], ["Ga", 0.8333, 0.1667, 0.379], ["N", 0.1667, 0.6667, 0.3652], ["N", 0.3333, 1.0, 0.3652], ["N", 0.1667, 0.1667, 0.3652], ["N", 0.3333, 0.5, 0.3652], ["N", 0.5, 0.8333, 0.3652], ["N", 0.5, 0.3333, 0.3652], ["N", 0.6667, 0.6667, 0.3652], ["N", 0.8333, 1.0, 0.3652], ["N", 0.6667, 0.1667, 0.3652], ["N", 0.8333, 0.5, 0.3652], ["N", 0.0, 0.8333, 0.3652], ["N", 1.0, 0.3333, 0.3652], ["H", 0.3333, 1.0, 0.3434], ["H", 0.1667, 0.1667, 0.3434], ["H", 0.3333, 0.5, 0.3434], ["H", 0.5, 0.8333, 0.3434], ["H", 0.6667, 0.6667, 0.3434], ["H", 0.6667, 0.1667, 0.3434], ["H", 0.8333, 0.5, 0.3434], ["H", 0.0, 0.8333, 0.3434], ["H", 1.0, 0.3333, 0.3434], ["Ga", 0.9969, 0.498, 0.9999], ["Ga", 0.1726, 0.8304, 0.999], ["Ga", 0.002, 0.0027, 0.9979], ["Ga", 0.1658, 0.332, 0.0047], ["Ga", 0.3348, 0.6619, 0.0005], ["Ga", 0.3324, 0.1686, 0.9992], ["Ga", 0.502, 0.497, 0.0005], ["Ga", 0.6668, 0.8296, 1.0], ["Ga", 0.4992, 0.9925, 0.9992], ["Ga", 0.6665, 0.333, 0.001], ["Ga", 0.8355, 0.6706, 0.9998], ["Ga", 0.831, 0.1646, 0.0001], ["N", 0.1667, 0.662, 0.0135], ["N", 0.3358, 0.0008, 0.0124], ["N", 0.1654, 0.1641, 0.0147], ["N", 0.3351, 0.4974, 0.0148], ["N", 0.5005, 0.8302, 0.0144], ["N", 0.5002, 0.3309, 0.014], ["N", 0.6682, 0.6651, 0.0145], ["N", 0.833, 0.9988, 0.0129], ["N", 0.6649, 0.1628, 0.0134], ["N", 0.8324, 0.5018, 0.0135], ["N", 0.008, 0.8374, 0.0125], ["N", 0.9941, 0.3317, 0.0146], ["Ga", 0.1667, 0.6662, 0.0554], ["Ga", 0.3338, 0.0004, 0.0549], ["Ga", 0.1662, 0.1651, 0.056], ["Ga", 0.3346, 0.5007, 0.0562], ["Ga", 0.5005, 0.8333, 0.0557], ["Ga", 0.4997, 0.333, 0.0556], ["Ga", 0.667, 0.6667, 0.0557], ["Ga", 0.8334, 0.9997, 0.0551], ["Ga", 0.6662, 0.1657, 0.0555], ["Ga", 0.8332, 0.5009, 0.0554], ["Ga", 0.0017, 0.8346, 0.0548], ["Ga", 0.9981, 0.3333, 0.0562], ["N", 0.0, 0.5, 0.0694], ["N", 0.1667, 0.8333, 0.0694], ["N", 0.0, 0.0, 0.0694], ["N", 0.1667, 0.3333, 0.0694], ["N", 0.3333, 0.6667, 0.0694], ["N", 0.3333, 0.1667, 0.0694], ["N", 0.5, 0.5, 0.0694], ["N", 0.6667, 0.8333, 0.0694], ["N", 0.5, 0.0, 0.0694], ["N", 0.6667, 0.3333, 0.0694], ["N", 0.8333, 0.6667, 0.0694], ["N", 0.8333, 0.1667, 0.0694], ["Ga", 0.0, 0.5, 0.1114], ["Ga", 0.1667, 0.8333, 0.1114], ["Ga", 0.0, 0.0, 0.1114], ["Ga", 0.1667, 0.3333, 0.1114], ["Ga", 0.3333, 0.6667, 0.1114], ["Ga", 0.3333, 0.1667, 0.1114], ["Ga", 0.5, 0.5, 0.1114], ["Ga", 0.6667, 0.8333, 0.1114], ["Ga", 0.5, 0.0, 0.1114], ["Ga", 0.6667, 0.3333, 0.1114], ["Ga", 0.8333, 0.6667, 0.1114], ["Ga", 0.8333, 0.1667, 0.1114], ["N", 0.1667, 0.6667, 0.1251], ["N", 0.3333, 1.0, 0.1251], ["N", 0.1667, 0.1667, 0.1251], ["N", 0.3333, 0.5, 0.1251], ["N", 0.5, 0.8333, 0.1251], ["N", 0.5, 0.3333, 0.1251], ["N", 0.6667, 0.6667, 0.1251], ["N", 0.8333, 1.0, 0.1251], ["N", 0.6667, 0.1667, 0.1251], ["N", 0.8333, 0.5, 0.1251], ["N", 0.0, 0.8333, 0.1251], ["N", 1.0, 0.3333, 0.1251], ["Ga", 0.1667, 0.6667, 0.1671], ["Ga", 0.3333, 1.0, 0.1671], ["Ga", 0.1667, 0.1667, 0.1671], ["Ga", 0.3333, 0.5, 0.1671], ["Ga", 0.5, 0.8333, 0.1671], ["Ga", 0.5, 0.3333, 0.1671], ["Ga", 0.6667, 0.6667, 0.1671], ["Ga", 0.8333, 1.0, 0.1671], ["Ga", 0.6667, 0.1667, 0.1671], ["Ga", 0.8333, 0.5, 0.1671], ["Ga", 0.0, 0.8333, 0.1671], ["Ga", 1.0, 0.3333, 0.1671], ["N", 0.0, 0.5, 0.1808], ["N", 0.1667, 0.8333, 0.1808], ["N", 0.0, 0.0, 0.1808], ["N", 0.1667, 0.3333, 0.1808], ["N", 0.3333, 0.6667, 0.1808], ["N", 0.3333, 0.1667, 0.1808], ["N", 0.5, 0.5, 0.1808], ["N", 0.6667, 0.8333, 0.1808], ["N", 0.5, 0.0, 0.1808], ["N", 0.6667, 0.3333, 0.1808], ["N", 0.8333, 0.6667, 0.1808], ["N", 0.8333, 0.1667, 0.1808], ["Ga", 0.0, 0.5, 0.2228], ["Ga", 0.1667, 0.8333, 0.2228], ["Ga", 0.0, 0.0, 0.2228], ["Ga", 0.1667, 0.3333, 0.2228], ["Ga", 0.3333, 0.6667, 0.2228], ["Ga", 0.3333, 0.1667, 0.2228], ["Ga", 0.5, 0.5, 0.2228], ["Ga", 0.6667, 0.8333, 0.2228], ["Ga", 0.5, 0.0, 0.2228], ["Ga", 0.6667, 0.3333, 0.2228], ["Ga", 0.8333, 0.6667, 0.2228], ["Ga", 0.8333, 0.1667, 0.2228], ["N", 0.1667, 0.6667, 0.2366], ["N", 0.3333, 1.0, 0.2366], ["N", 0.1667, 0.1667, 0.2366], ["N", 0.3333, 0.5, 0.2366], ["N", 0.5, 0.8333, 0.2366], ["N", 0.5, 0.3333, 0.2366], ["N", 0.6667, 0.6667, 0.2366], ["N", 0.8333, 1.0, 0.2366], ["N", 0.6667, 0.1667, 0.2366], ["N", 0.8333, 0.5, 0.2366], ["N", 0.0, 0.8333, 0.2366], ["N", 1.0, 0.3333, 0.2366], ["H", 0.3333, 1.0, 0.2584], ["H", 0.1667, 0.1667, 0.2584], ["H", 0.3333, 0.5, 0.2584], ["H", 0.5, 0.8333, 0.2584], ["H", 0.6667, 0.6667, 0.2584], ["H", 0.6667, 0.1667, 0.2584], ["H", 0.8333, 0.5, 0.2584], ["H", 0.0, 0.8333, 0.2584], ["H", 1.0, 0.3333, 0.2584], ["N", 0.9882, 0.361, 0.7489], ["O", 0.6515, 0.4354, 0.7387], ["Ta", 0.6502, 0.9889, 0.6586], ["O", 0.3465, 0.8876, 0.8989], ["Ta", 0.957, 0.8474, 0.9334], ["O", 0.6591, 0.6884, 0.6915], ["N", 0.3501, 0.1597, 0.8805], ["Ta", 0.642, 0.5368, 0.8371], ["O", 0.6755, 0.3547, 0.6372], ["O", 0.5392, 0.098, 0.8463], ["Ta", 0.2862, 0.1543, 0.9212], ["N", 0.6305, 0.8207, 0.6418], ["O", 0.4618, 0.3522, 0.8172], ["O", 0.1342, 0.325, 0.6418], ["Ta", 0.5474, 0.2326, 0.7392], ["O", 0.1276, 0.8538, 0.7477], ["O", 0.8707, 0.3187, 0.6907], ["N", 0.582, 0.7384, 0.7441], ["N", 0.3636, 0.6665, 0.9603], ["Ta", 0.2469, 0.0413, 0.7679], ["Ta", 0.8676, 0.2174, 0.724], ["N", 0.8399, 0.7239, 0.8354], ["N", 0.6412, 0.6178, 0.8746], ["N", 0.6701, 0.372, 0.8443], ["Ta", 0.5172, 0.2151, 0.8174], ["O", 0.2886, 0.579, 0.8665], ["Ta", 0.8073, 0.8415, 0.8647], ["O", 0.8542, 0.7149, 0.9618], ["O", 0.8451, 0.7025, 0.6399], ["Ta", 0.0022, 0.538, 0.9221], ["O", 0.2154, 0.8161, 0.9601], ["O", 0.6562, 0.8021, 0.9609], ["O", 0.185, 0.2713, 0.8114], ["N", 0.5029, 0.2157, 0.6943], ["Ta", 0.0074, 0.2016, 0.8329], ["N", 0.9914, 0.0248, 0.957], ["Ta", 0.5095, 0.6539, 0.9418], ["O", 0.1717, 0.245, 0.9148], ["O", 0.3325, 0.6638, 0.6448], ["Ta", 0.762, 0.2952, 0.8677], ["N", 0.5017, 0.5038, 0.6462], ["O", 0.1988, 0.0392, 0.6892], ["N", 0.713, 0.5509, 0.7943], ["Ta", 0.559, 0.3686, 0.6624], ["O", 0.1921, 0.605, 0.9147], ["Ta", 0.3514, 0.8139, 0.9368], ["O", 0.6915, 0.1846, 0.7353], ["O", 0.0114, 0.6945, 0.6873], ["Ta", 0.9408, 0.9855, 0.7703], ["O", 0.015, 0.3471, 0.9141], ["Ta", 0.6383, 0.155, 0.9412], ["O", 0.3798, 0.2245, 0.7545], ["Ta", 0.4934, 0.6629, 0.8711], ["O", 0.1513, 0.5337, 0.6882], ["O", 0.6397, 0.8488, 0.8598], ["N", 0.3802, 0.1927, 0.6429], ["Ta", 0.6532, 0.5851, 0.7595], ["O", 0.3125, 0.1904, 0.9612], ["N", 0.4801, 0.5818, 0.8304], ["Ta", 0.01, 0.1968, 0.9417], ["O", 0.0312, 0.2118, 0.6949], ["O", 0.1245, 0.3104, 0.8638], ["Ta", 0.9096, 0.7177, 0.7972], ["O", 0.6681, 0.3093, 0.9617], ["O", 0.1511, 0.971, 0.9209], ["O", 0.3903, 0.5536, 0.7028], ["N", 0.3989, 0.0147, 0.7452], ["N", 0.8511, 0.8583, 0.9039], ["Ta", 0.3913, 0.5975, 0.743], ["O", 0.9739, 0.496, 0.9606], ["Ta", 0.7067, 0.862, 0.7134], ["O", 0.8839, 0.4533, 0.8884], ["O", 0.7156, 0.5008, 0.685], ["O", 0.287, 0.6987, 0.7409], ["O", 0.0162, 0.0192, 0.6419], ["O", 0.3327, 0.0679, 0.8041], ["O", 0.9049, 0.0772, 0.7988], ["O", 0.5051, 0.5031, 0.9613], ["Ta", 0.0424, 0.0535, 0.6805], ["O", 0.9966, 0.6998, 0.9179], ["Ta", 0.4533, 0.072, 0.8848], ["O", 0.8118, 0.1409, 0.6405], ["Ta", 0.8403, 0.6926, 0.6786], ["N", 0.4978, 0.0108, 0.6454], ["O", 0.1134, 0.0946, 0.7522], ["Ta", 0.27, 0.8469, 0.7283], ["N", 0.4492, 0.4828, 0.7656], ["O", 0.0106, 0.6216, 0.79], ["O", 0.0536, 0.9236, 0.7945], ["O", 0.4932, 0.7634, 0.9095], ["Ta", 0.0331, 0.3742, 0.6675], ["Ta", 0.1467, 0.6789, 0.6633], ["O", 0.6011, 0.2351, 0.7827], ["O", 0.394, 0.5027, 0.906], ["Ta", 0.3501, 0.446, 0.8029], ["Ta", 0.4825, 0.6508, 0.6663], ["O", 0.7513, 0.0426, 0.6948], ["O", 0.8495, 0.2108, 0.8496], ["N", 0.8314, 0.778, 0.7635], ["N", 0.8948, 0.885, 0.6967], ["O", 0.946, 0.0231, 0.8511], ["O", 0.1258, 0.3264, 0.9663], ["N", 0.6634, 0.1711, 0.8993], ["O", 0.2957, 0.858, 0.6878], ["N", 0.51, 0.9735, 0.9577], ["Ta", 0.3747, 0.0645, 0.67], ["Ta", 0.0651, 0.4807, 0.7813], ["O", 0.1822, 0.8275, 0.6382], ["O", 0.4573, 0.1369, 0.9263], ["O", 0.5389, 0.8311, 0.6909], ["O", 0.0036, 0.3632, 0.8115], ["O", 0.8225, 0.1674, 0.9571], ["Ta", 0.2039, 0.4367, 0.8946], ["N", 0.0203, 0.5125, 0.6416], ["O", 0.8355, 0.0237, 0.7408], ["N", 0.2608, 0.537, 0.782]]}, "definitions": "The barrier for holes is the channel's valence edge less the insulator's, and that for electrons is the insulator's conduction edge less the channel's. By our own rule, the glass's valence edge passes over one filled level for every 20 anions, which in oxides usually puts it 0.2 to 0.7 eV under the highest, and with nitrogen can put it further. Its conduction edge passes over up to as many empty levels that are spread over fewer than ten atoms.", "run_times": ["r²SCAN and HSE06 on the channel's crystal (4 atoms): 11 s on 16 vCPUs (Intel Xeon).", "melt, quench and vibrations of the glass with PET-MAD, 6 runs (98 atoms): 1,614 to 2,679 s each on 4 vCPUs (AMD EPYC).", "r²SCAN relaxation of the glass in the DFT code, 6 runs (98 atoms): 198 to 735 s each on 16 vCPUs (AMD EPYC, Intel Xeon).", "levels of the glass in the DFT code, once with HSE06 and twice with dielectric-dependent PBE0, 6 runs (98 atoms): 195 to 745 s each on 16 vCPUs (AMD EPYC, Intel Xeon).", "melt and quench of the insulator on the channel with PET-MAD, 10 runs (284 atoms): 784 to 1,603 s each on 16 vCPUs (AMD EPYC, Intel Xeon).", "r²SCAN relaxation of the stack in the DFT code, 10 runs (374 atoms): 345 to 766 s each on 16 vCPUs (AMD EPYC)."]}